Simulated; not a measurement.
{"formula": "RbK2GdF6", "space_group": "C2/m", "property": "refractive index and optical absorption", "method": {"name": "r²SCAN by independent particles, moved to HSE06's gap, without excitons, local fields, phonons or spin–orbit coupling", "program": "dft", "known_error": "We have no test on magnets, and in our tests on 54 other crystals with direct gaps over 1.2 eV, it missed the refractive index measured below the gap by 3% on average."}, "notes": ["In a magnet one shift for all transitions is crude, and those within an ion's own shell, which colour many such crystals, are missing. r²SCAN misplaces the f levels of Gd, so the transitions from or to them are unreliable.", "The onsets rest on HSE06's gap, which is too narrow in such halides, and leave out excitons, which lower a real edge and so take back part of that error. In our tests on five, that gap lay from 1.5 eV under the measured edge of absorption to 0.3 above it.", "The remaining notes are on the crystal's structure and ground state.", "The gap of a halide in r²SCAN is typically 25 to 35% too narrow, by our tests.", "r²SCAN can choose the wrong magnetic order, or give one to a crystal that really has none."], "caution": "The crystal's structure or ground state is in some doubt; see the notes after the results.", "structure": {"cell": {"a": 11.291, "b": 6.633, "c": 6.584, "beta": 123.82}, "sites": [["Rb", "2a", 0, 0, 0], ["K", "4i", 0.2471, 0, 0.7111], ["Gd", "2d", 0, 0.5, 0.5], ["F", "4i", 0.2898, 0, 0.143], ["F", "8j", 0.0833, 0.2686, 0.3672]], "relaxed_in": "r²SCAN", "starting_structure": "a calculated one from the Open Quantum Materials Database"}, "values": {"refractive_index_at_long_wavelengths": 1.4, "electronic_permittivity": 1.95, "refractive_index_at_589_nm": 1.4, "birefringence_at_long_wavelengths": 0.004, "birefringence_at_589_nm": 0.005, "abbe_number": 98, "onset_of_direct_absorption_at_1_per_μm_eV": 8.17, "onset_above_band_gap_eV": 0.32, "onset_of_direct_absorption_at_10_per_μm_eV": 9.14, "direct_absorption_at_589_nm_per_μm": 0, "efficiency_of_an_ideal_solar_cell_0.5_μm_thick_by_direct_absorption_percent": 0.0}, "ground_state": {"method": "r²SCAN", "program": "dft", "energy_above_hull_meV_per_atom": 54, "magnetic_order": "ferromagnetic", "kind_of_order_is_decided_in_this_method": false}, "notes_on_the_results": {"notes": ["Every transition is moved up by 1.83 eV, which makes the least direct gap 7.86 eV, as in HSE06. That is also its band gap, to within 0.02 eV.", "The transition across r²SCAN's least direct gap, at Γ, is weak: its Kane energy 2|p|²/m is 0.40 eV, as a mean over polarisations. The first transition at that point whose mean Kane energy is 1 eV or more lies 1.14 eV higher.", "Direct absorption that is under 1 per μm, but can still matter in a thick piece, begins at the least direct gap of 7.86 eV.", "Some polarisation reaches 1 per μm at 8.04 eV, and at 8.47 eV all of them do, a spread of 0.43 eV. The first polarisation lies nearly perpendicular to the bc plane and the last along b, 90° apart.", "Up to 15 eV, the mean ε₂, smoothed by 0.1 eV, has peaks of 1.6 at 10.4 eV, 1.6 at 12.2 eV and 1.6 at 13.9 eV.", "The remaining notes are on the crystal's structure and ground state.", "The magnetic order is undecided, since the lowest states are too close to rank with confidence.", "The gap depends on the order: in r²SCAN and on the same k-points, another state, with opposed spins and no net moment, has a gap that is 0.06 eV wider."]}, "run_times": {"this_property": ["HSE06 single point with band energies (10 atoms, 3×3×3 k-mesh, bands at 6 k-points, spin-polarised): 30 s on 16 vCPUs (Intel Xeon).", "r²SCAN single point with independent-particle optics (10 atoms, 6×6×6 k-mesh, 102 bands, k·p interpolation between the k-points, spin-polarised): 53 s on 16 vCPUs (Intel Xeon).", "r²SCAN single point with independent-particle optics (10 atoms, 6×6×6 k-mesh, 1 k-point for the optics, 38 empty bands, spin-polarised): 38 s on 16 vCPUs (Intel Xeon).", "Together these used 32 vCPU-minutes."]}}